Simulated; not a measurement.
{"formula": "AgAu2Zn8", "space_group": "Immm", "property": "plasma frequency and Fermi velocity", "method": {"name": "r²SCAN", "program": "The DFT code and BoltzTraP2 26.3.1", "known_error": "In our tests on 28 metals, its plasma frequencies missed the measured ones by 13% in the median and were mostly too high, most of all in the magnets Fe and FeSn, at 1.7 and 2.6 times the measured."}, "notes": ["BoltzTraP2 interpolated the bands from 1513 irreducible k-points. The sums over the Fermi surface are at 300 K, without spin–orbit coupling. The plasma frequency is Drude's, unscreened. All electrons are taken to have one mean free path λ, which isn't calculated. Correlations that make electrons heavier are left out."], "structure": {"cell": {"a": 4.159, "b": 7.366, "c": 11.169}, "sites": [["Ag", "2a", 0, 0, 0], ["Au", "4i", 0, 0, 0.3057], ["Zn", "4h", 0, 0.2086, 0.5], ["Zn", "4j", 0.5, 0, 0.1525], ["Zn", "8l", 0, 0.2849, 0.1504]], "relaxed_in": "r²SCAN", "starting_structure": "a calculated one from the Alexandria database"}, "values": {"plasma_frequency_eV": 7.09, "rms_fermi_velocity_1e5_m_per_s": 11.9, "resistivity_times_mean_free_path_1e-16_ohm_m2": 12.1, "lowest_plasma_frequency_eV": 6.46, "highest_plasma_frequency_eV": 7.66, "resistivity_times_mean_free_path_along_best_axis_1e-16_ohm_m2": 11.1, "resistivity_times_mean_free_path_along_worst_axis_1e-16_ohm_m2": 13.7}, "ground_state": {"method": "r²SCAN", "program": "dft", "energy_above_hull_meV_per_atom": 35, "magnetic_order": "none"}, "notes_on_the_results": {"notes": ["The plasma frequency is 7.66 eV along a, 7.11 along b and 6.46 along c, with a root mean square of 7.09. On their own k-mesh, these sums have 0.21 states per eV and atom at the Fermi level.", "The resistivity times λ is 11.1 × 10⁻¹⁶ Ω m² along a, 11.7 along b and 13.7 along c, with a harmonic mean of 12.1."]}, "run_times": {"this_property": ["r²SCAN single point with band energies, 7 runs (11 atoms, 288 k-points): from 10 s (bands at 98 k-points) to 43 s (bands at 1,513 k-points) on 16 vCPUs (AMD EPYC), summing to 2.6 min.", "BoltzTraP2, band interpolation and Boltzmann transport, 4 runs (11 atoms, 4 bands): from 9 s (98 irreducible k-points) to 15 s (1,513 irreducible k-points) on 4 vCPUs (AMD EPYC), summing to 43 s.", "Together these used 45 vCPU-minutes."]}}